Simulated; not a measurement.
{"material": "amorphous As₃₆Te₆₄", "family": "selector and phase-change alloys", "design": {"base": "Te", "second": "As", "second_percent": 36, "third": null, "third_percent": 0, "fourth": null, "fourth_percent": 0}, "nominal_atomic_percent": {"As": 36.0, "Te": 64.0}, "method": "One cell of this glass, which learned potentials quenched from the melt and DFT then relaxed. One cell's values scatter about the glass's. The melts were cooled under a load, which was chosen to bring six trial glasses near their measured densities. So fast a quench leaves more disorder than a real glass has, and the composition may really crystallise or unmix. VASP then calculated the cells in r²SCAN+rVV10 at one k-point, without spin. A cell counts as relaxed if no force is over 0.15 eV/Å. A learned potential proposes how the ions follow a strain or a field, and directions in which it slides are pinned. That can leave one cell's modulus a fifth too high. The moduli are Voigt's averages, an upper bound. Neighbours are counted within 0.4 Å of the sum of their covalent radii but not across four-membered rings, and their means are over the atoms. The mean bond length averages each kind of bond's median. The formation energy is from the elements' crystals and molecules, whose runs had their own cutoff and k-meshes, with no correction. The electrons' responses are plain r²SCAN's. The spectrum is of independent electrons on a finer mesh, with the empty bands raised by HSE06's shift. Tauc's line is fitted where α is 100,000 to 400,000 per cm. The index is at 1550 nm, from that spectrum alone. The index leaves out the defects' absorption, below the Tauc gap or under 0.25 eV in r²SCAN. A nearly gapless cell's index can be a fifth from the others'.", "check_against_measurements": {"summary": "Against measurements on chalcogenide films and glasses, this method's mean error, and its root-mean-square error in a change, were: density 3% low and 4% (32 cases, and 1 with no value); Young's modulus 14% low and 20% (32 cases); index 7% high and 11% (18 cases); dielectric constant κ 4% high and 24% (8 cases, and 2 with no value); Tauc gap 22% low and 29% (27 cases). Over amorphous materials of all sorts, they were 1% high and 2% for 50 bond lengths, and 1% high and 13% for 53 coordination numbers. Between like materials the Tauc gap did no better than predicting no change. There were too few cases to judge dielectric constant κ. No formation energy or thermal conductivity was compared.", "properties": {"density": {"bar": "met", "least_change_taken_as_resolved": "10%"}, "Young's modulus": {"bar": "missed, with an error in a change of 20%, against a bar of 13% and 44% for predicting no change", "least_change_taken_as_resolved": "22%"}, "refractive index": {"bar": "missed, with an error in a change of 11%, against a bar of 3.5% and 22% for predicting no change", "least_change_taken_as_resolved": "13%"}, "mean bond length": {"bar": "missed, with an error in a change of 2.7% among films, against a bar of 2% and 22% for predicting no change", "least_change_taken_as_resolved": "4%"}, "mean coordination number": {"bar": "missed, with an error in a change of 13% (15% among films), against a bar of 10% and 69% for predicting no change", "least_change_taken_as_resolved": "17%"}}, "failed": {"Tauc gap, between like materials": "an error in a change of 29%, against a bar of 9% and 24% for predicting no change"}}, "atoms_in_the_cell": {"As": 36, "Te": 64}, "density_g_per_cm3": 5.556, "youngs_modulus_gpa": 19.025, "mean_coordination": 2.44, "mean_bond_length_angstrom": 2.687, "formation_energy_ev_per_atom": 0.125, "bulk_modulus_gpa": 17.402, "shear_modulus_gpa": 7.219, "failures": [], "structure_from_the_learned_potential": {"cubic_cell_side_angstrom": 14.732, "positions_angstrom": {"As": [[8.638, 2.84, 14.504], [4.687, 9.884, 5.925], [9.806, 14.098, 0.115], [5.941, 4.09, 6.297], [14.664, 0.553, 4.9], [6.085, 8.797, 10.791], [0.707, 2.687, 14.065], [6.251, 2.188, 9.565], [12.395, 1.066, 5.698], [2.264, 12.491, 0.82], [6.888, 10.703, 5.237], [8.627, 12.823, 7.937], [5.208, 7.622, 12.76], [0.397, 9.699, 2.583], [9.195, 4.743, 8.342], [10.309, 6.487, 2.802], [8.389, 3.98, 5.946], [11.992, 7.453, 8.736], [6.361, 11.922, 1.395], [8.89, 8.468, 3.211], [7.328, 4.421, 13.096], [10.737, 10.495, 9.929], [12.636, 7.734, 0.105], [6.304, 13.088, 5.681], [13.103, 8.279, 2.844], [14.373, 13.748, 13.181], [13.774, 5.731, 8.278], [9.525, 9.838, 1.233], [11.914, 10.429, 3.182], [14.607, 13.165, 0.856], [3.578, 5.999, 11.805], [10.529, 6.536, 0.344], [12.92, 11.7, 9.643], [14.202, 5.279, 10.723], [10.231, 9.584, 12.189], [3.161, 0.006, 0.335]], "Te": [[3.891, 12.262, 6.654], [1.315, 2.577, 5.886], [2.898, 5.582, 14.32], [5.432, 12.609, 9.917], [9.287, 12.588, 10.549], [6.834, 5.88, 0.538], [8.255, 4.777, 2.691], [5.414, 7.224, 3.487], [6.336, 11.103, 12.26], [11.271, 12.514, 13.404], [1.743, 10.422, 8.06], [6.267, 6.788, 6.34], [8.807, 1.531, 9.272], [13.246, 1.424, 13.46], [5.01, 3.133, 12.997], [2.6, 12.569, 3.46], [7.956, 0.767, 3.007], [9.439, 1.153, 12.726], [10.074, 6.876, 7.053], [1.533, 8.061, 14.547], [14.728, 13.567, 6.936], [1.439, 1.614, 1.617], [14.468, 4.03, 3.699], [1.67, 8.269, 4.721], [2.505, 7.425, 8.375], [6.397, 1.767, 0.782], [13.182, 9.222, 7.154], [8.851, 12.145, 2.379], [13.667, 10.734, 0.389], [11.93, 3.433, 4.562], [2.945, 4.487, 8.363], [3.755, 9.68, 13.655], [14.082, 11.546, 4.197], [10.295, 9.713, 5.119], [11.635, 4.117, 0.368], [13.776, 7.185, 5.236], [8.555, 7.874, 10.818], [14.497, 0.445, 9.195], [2.14, 14.559, 12.644], [12.067, 14.166, 10.213], [11.783, 0.551, 1.59], [5.543, 1.148, 7.223], [2.182, 11.736, 10.432], [8.866, 1.465, 6.429], [7.072, 9.514, 0.227], [12.311, 8.022, 12.253], [11.195, 14.049, 4.126], [5.124, 3.367, 3.832], [10.247, 5.145, 11.1], [5.449, 14.171, 3.451], [11.032, 12.59, 6.993], [1.566, 7.566, 10.993], [14.47, 10.83, 11.597], [3.284, 5.437, 3.886], [12.275, 3.622, 7.81], [7.658, 10.35, 7.718], [1.421, 3.544, 10.46], [6.737, 5.581, 9.039], [12.179, 3.217, 10.654], [14.26, 5.043, 14.602], [5.354, 0.358, 11.263], [6.441, 13.578, 14.123], [3.951, 9.84, 3.362], [2.86, 0.751, 7.723]]}}, "structure_relaxed_by_dft": {"cubic_cell_side_angstrom": 14.807, "positions_angstrom": {"As": [[8.892, 2.682, 14.693], [4.614, 9.938, 5.799], [9.917, 14.091, 0.41], [5.983, 4.217, 6.335], [14.648, 0.487, 4.983], [6.014, 9.019, 10.865], [0.653, 2.761, 13.986], [6.13, 2.217, 9.584], [12.357, 1.052, 5.82], [2.189, 12.602, 0.716], [6.902, 10.712, 5.227], [8.519, 12.821, 8.098], [5.281, 7.68, 12.806], [0.333, 9.821, 2.618], [9.174, 4.863, 8.414], [10.551, 6.589, 2.794], [8.476, 4.013, 6.132], [12.172, 7.6, 8.715], [6.333, 11.978, 1.413], [8.93, 8.442, 3.258], [7.741, 4.373, 13.257], [10.87, 10.356, 9.881], [12.7, 7.872, 0.067], [6.373, 13.097, 5.687], [13.081, 8.434, 2.754], [14.407, 13.903, 13.184], [14.014, 5.888, 8.268], [9.505, 9.896, 1.304], [11.84, 10.563, 3.261], [14.634, 13.44, 0.822], [3.771, 5.941, 11.756], [10.638, 6.617, 0.341], [13.039, 11.628, 9.658], [14.586, 5.482, 10.719], [10.381, 9.476, 12.162], [3.071, 0.071, 0.238]], "Te": [[3.949, 12.302, 6.678], [1.208, 2.561, 5.888], [3.198, 5.398, 14.274], [5.269, 12.817, 9.962], [9.258, 12.302, 10.612], [7.021, 5.724, 0.658], [8.607, 4.781, 2.704], [5.4, 7.25, 3.383], [6.093, 11.275, 12.268], [11.338, 12.458, 13.669], [1.851, 10.474, 8.201], [6.26, 6.87, 6.307], [8.7, 1.525, 9.53], [13.245, 1.503, 13.461], [5.339, 3.264, 12.958], [2.608, 12.655, 3.352], [7.933, 0.915, 3.165], [9.61, 0.984, 12.91], [10.21, 6.922, 7.109], [1.63, 7.753, 14.609], [14.787, 13.655, 7.075], [1.347, 1.684, 1.505], [14.455, 3.856, 3.735], [1.647, 8.293, 4.332], [2.914, 7.62, 8.476], [6.436, 1.536, 0.823], [13.358, 9.275, 7.043], [8.75, 12.126, 2.498], [13.313, 11.126, 0.35], [11.879, 3.336, 4.586], [3.056, 4.517, 8.278], [3.669, 9.572, 13.784], [14.044, 11.612, 4.252], [10.283, 9.7, 5.193], [11.686, 4.117, 0.408], [13.809, 7.234, 5.136], [8.508, 8.027, 10.766], [14.391, 0.462, 9.305], [2.04, 14.75, 12.616], [12.038, 14.01, 10.263], [11.811, 0.537, 1.766], [5.458, 1.064, 7.299], [2.193, 11.813, 10.584], [8.88, 1.471, 6.742], [7.041, 9.594, 0.259], [12.405, 7.726, 12.218], [11.118, 14.106, 4.27], [5.315, 3.448, 3.851], [10.572, 5.519, 11.444], [5.477, 14.195, 3.471], [10.895, 12.589, 7.055], [1.702, 7.549, 11.012], [14.523, 10.781, 11.636], [3.311, 5.401, 3.699], [12.473, 3.804, 7.997], [7.577, 10.338, 7.761], [1.588, 3.594, 10.42], [6.763, 5.82, 9.029], [12.278, 3.419, 10.794], [14.23, 5.128, 14.48], [5.334, 0.504, 11.408], [6.68, 13.789, 14.246], [3.951, 9.954, 3.197], [2.803, 0.689, 7.89]]}}, "run_times": ["melt and quench on a learned NEP in LAMMPS, and an anneal on PET-MAD-S 1.6, 6 runs (100 atoms): 702 to 1,044 s each on 4 vCPUs (AMD EPYC, Intel Xeon).", "r²SCAN+rVV10 relaxation in VASP, 6 runs (100 atoms): 787 to 3,357 s each on 16 vCPUs (AMD EPYC, Intel Xeon).", "a step, with no result, 4 runs: 72 to 11,800 s each on 16 vCPUs (AMD EPYC, Intel Xeon).", "r²SCAN+rVV10 elastic constants in VASP, 6 runs (100 atoms): 1,060 to 2,165 s each on 16 vCPUs (AMD EPYC).", "HSE06 levels in VASP, 4 runs (100 atoms): 165 to 274 s each on 16 vCPUs (AMD EPYC, Intel Xeon).", "r²SCAN optical spectrum in VASP, 4 runs (100 atoms): 410 to 844 s each on 16 vCPUs (AMD EPYC, Intel Xeon)."]}